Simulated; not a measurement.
{"formula": "YZnGa2Al", "space_group": "I-4m2", "property": "relaxed structure and formation energy", "method": {"name": "r²SCAN", "program": "dft", "known_error": "On alloys and other crystals with few anions or none in our tests, it missed measured formation enthalpies by 0.05 eV per atom and volumes by 1.5% on average. Its competing phases and elements may have used any of our builds. Put on one zero, their energies agreed within 0.13 meV per atom in nine of ten, but about one magnetic run in fifty ended in another state."}, "notes": ["A learned potential took the relaxation's first steps, and DFT finished it. No distortion of lower symmetry was looked for, except any that an order of spins or orbitals brings, so the crystal may be unstable against one.", "The hull is built from a list of measured and predicted phases of these elements, in the same method. Most of those were relaxed by a learned potential and then loosely by DFT, which in a few left the potential's cell as it was.", "In our tests the cohesive energies of 22 transition metals missed by 0.4 eV per atom on average, and a compound carries its elements' errors in proportion.", "The states at the Fermi level are averaged over about 0.1 eV.", "Our list of phases has no other structure of this formula, so none was compared."], "structure": {"cell": {"a": 4.107, "c": 10.885}, "sites": [["Y", "2a", 0, 0, 0], ["Zn", "2c", 0, 0.5, 0.25], ["Ga", "4e", 0, 0, 0.3891], ["Al", "2d", 0, 0.5, 0.75]], "relaxed_in": "r²SCAN", "before_relaxation": {"source": "a calculated one from the Alexandria database", "space_group": "I-4m2", "cell": {"a": 4.115, "c": 11.131}, "sites": [["Y", "2a", 0, 0, 0], ["Zn", "2c", 0, 0.5, 0.25], ["Ga", "4e", 0, 0, 0.3901], ["Al", "2d", 0, 0.5, 0.75]]}}, "values": {"formation_energy_eV_per_atom": -0.478, "energy_above_hull_meV_per_atom": 16, "cohesive_energy_eV_per_atom": 3.45, "band_gap_eV": 0.0, "states_at_fermi_level_per_eV_per_atom": 0.41, "unenhanced_sommerfeld_coefficient_mJ_per_K2_per_mol_of_atoms": 0.96, "density_g_per_cm3": 5.8, "volume_Å3_per_atom": 18.36, "magnetic_order": "none", "dimensions_of_bonding": 3, "is_polar": false, "nearest_neighbours_Å": {"Ga–Ga": 2.41, "Ga–Al": 2.55, "Zn–Ga": 2.55, "Y–Ga": 3.15}, "neighbours": {"Y": "8 Ga at 3.15 Å, 4 Zn at 3.41 Å and 4 Al at 3.41 Å", "Zn": "4 Ga at 2.55 Å, 4 Al at 2.90 Å and 4 Y at 3.41 Å [distorted cuboctahedron]", "Ga": "1 Ga at 2.41 Å, 2 Zn at 2.55 Å, 2 Al at 2.55 Å and 4 Y at 3.15 Å", "Al": "4 Ga at 2.55 Å, 4 Zn at 2.90 Å and 4 Y at 3.41 Å [distorted cuboctahedron]"}, "lowest_mixture_of_other_formulas": [{"formula": "YZn2Ga2", "space_group": "I4/mmm", "share_of_atoms": 0.5, "formation_energy_eV_per_atom": -0.524, "structure_is_by_analogy": true}, {"formula": "YGa2", "space_group": "P6/mmm", "share_of_atoms": 0.3, "formation_energy_eV_per_atom": -0.773, "structure_is_from": "the Materials Project"}, {"formula": "Al", "share_of_atoms": 0.2}], "energy_above_that_mixture_meV_per_atom": 16}, "notes_on_the_results": {"notes": ["The formation energy is relative to hcp Y (ferromagnetic in r²SCAN, unlike the real metal; the moments lower that metal by about 40 meV per Y atom), hcp Zn, α-Ga and fcc Al.", "No lower state came from starting with parallel or opposed spins. The relaxation ended with a net 0.14 μB in its cell of 5 atoms, which counts as only a trace, so the final run had no spin."]}, "run_times": {"relaxation_and_ground_state": ["The learned potential PET-MAD, first guess at the structure, which DFT may not use (5 atoms): 19 s on 4 vCPUs (AMD EPYC).", "r²SCAN single point, 10 runs: from 6 s (5 atoms, 400 k-points, light settings) to 18 s (10 atoms, 200 k-points, spin-polarised, light settings) on 4 vCPUs (AMD EPYC), summing to 99 s.", "r²SCAN single point (10 atoms, 288 k-points, spin-polarised, light settings): 10 s on 16 vCPUs (AMD EPYC).", "r²SCAN relaxation, 2 runs (5 atoms): 12 s (972 k-points, 4 steps) and 24 s (400 k-points, spin-polarised, 5 steps) on 4 vCPUs (AMD EPYC).", "r²SCAN single point with band energies (5 atoms, 512 k-points, bands at 210 k-points): 16 s on 4 vCPUs (AMD EPYC).", "Together these used 14 vCPU-minutes."]}}